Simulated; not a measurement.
{"formula": "NiCuZn2", "space_group": "P4/mmm", "property": "orbital make-up of the electronic states", "method": {"name": "r²SCAN, with Löwdin's projections of the states", "program": "our DFT code", "known_error": "In our tests on 61 crystals, our DFT code and VASP agreed within 0.05 eV on a centre and 1 point on a share nine times in ten, but another choice of orbitals often changes a share by 10 to 60% of itself, and typically moves a centre by 0.1 eV, or by 0.3 for an early metal's d and 0.7 for a metal's p."}, "notes": ["Our DFT code projects the states on free atoms' orbitals, made orthogonal by Löwdin's method, and our own script averages over energy, so counts and shares are approximate.", "A shell's centre is the mean energy of the middle 80% of its filled states, over all its element's atoms, and its marks are the means around their 10% and 90% points. Its count includes its share of the bonds, so a formally empty shell has one too.", "In our tests against measurement (in arXiv:1505.05245 and arXiv:2007.11150), r²SCAN put the d states of Zn and Cd 1.6 to 3.2 eV too high.", "Energies are from the Fermi level, and states are counted down to −12 eV, or −17 for Zn 3d. A shell may have gaps between its marks, so its centre is a mean and needn't be a level. Weight in a distant band can pull a mark far out, and the centre too.", "Densities of states are of both spins, and are converged to about 5%, except beside narrow peaks and in dips. Those at the Fermi level are averaged over about 0.1 eV, so beside a steep edge they take in its tail."], "caution": "Some of these results are doubtful; see the notes after them.", "values": {"filled_shells": {"Ni 3d": {"electrons_per_atom": 9.1, "centre_eV": -1.89, "lower_mark_eV": -3.4, "upper_mark_eV": -1.0}, "Cu 3d": {"electrons_per_atom": 9.8, "centre_eV": -3.45, "lower_mark_eV": -4.6, "upper_mark_eV": -2.6}, "Zn 3d": {"electrons_per_atom": 10.0, "centre_eV": -7.68, "lower_mark_eV": -8.2, "upper_mark_eV": -7.0}}, "states_at_the_fermi_level_per_eV_per_atom": 0.4, "mean_states_per_eV_per_atom_in_ranges_from_the_fermi_level": {"−1.5 to 0 eV": 0.77, "−0.3 to 0 eV": 0.34, "0 to 0.3 eV": 0.4, "0 to 1.5 eV": 0.29}, "shares_at_the_fermi_level_percent": {"Ni 3d": 43, "Cu 3d": 5, "Zn 3d": 1, "the rest": 50}, "states_at_the_fermi_level_per_eV_per_atom_of_its_element": {"Ni 3d": 0.69, "Cu 3d": 0.085, "Zn 3d": 0.009}}, "structure": {"cell": {"a": 2.671, "c": 6.743}, "sites": [["Ni", "1a", 0, 0, 0], ["Cu", "1b", 0, 0, 0.5], ["Zn", "2h", 0.5, 0.5, 0.2404]], "relaxed_in": "r²SCAN", "starting_structure": "a calculated one from the Materials Project"}, "ground_state": {"method": "r²SCAN", "program": "our DFT code", "energy_above_hull_meV_per_atom": 9, "magnetic_order": "none"}, "notes_on_the_results": {"notes": ["Within 1.5 eV of the Fermi level the density of states, per eV and atom and averaged over about 0.1 eV, is highest (1.96) at −1.35 eV. It stays above half of that from −1.63 to −1.07 eV, which reaches beyond those 1.5 eV. Within 1.5 eV of the Fermi level it is lowest (0.21) at the upper end of that range.", "The rest of the states lies in shells that aren't named, such as most elements' outer s, or in no orbital, as between the atoms. At the Fermi level it is so large that the named shells are a poor description. Most metals' empty p shells aren't projected on, so their neighbours' counts and shares take in part of that weight."]}, "run_times": {"this_property": ["Our DFT code, r²SCAN single point with density of states (4 atoms, 1,014 k-points, 5,760-point k-mesh for the density of states): 23 s on 4 vCPUs (AMD EPYC)."]}}